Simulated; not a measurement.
{"formula": "EuUBr6", "space_group": "C2/c", "property": "magnetic ground state among collinear orders", "method": {"name": "r²SCAN+rVV10", "program": "dft", "known_error": "On compounds of Ce, Yb and the actinides in our tests, it told rightly whether a magnet has a net moment or is an antiferromagnet in 29 of 41, and gave moments to 30 of 43 that have no magnetic order. Its competing phases and elements may have used any of our builds. Put on one zero, their energies agreed within 0.13 meV per atom in nine of ten, but about one magnetic run in fifty ended in another state."}, "notes": ["The moments are spins alone, and a site's is that within a sphere whose radius is about 0.4 of its atom's shortest bond.", "A label such as Br1 counts that element's sites, in the structure's order.", "The values with spin–orbit coupling rest on a further run, with no atom moved and the spins started along c. All the others leave it out. A small change in an actinide's spin doesn't show that the coupling matters little.", "The polarisation is averaged over about 0.1 eV.", "r²SCAN can make the volume of a compound of divalent Eu 5% too small.", "A partly filled 5f shell has several states in r²SCAN, and a calculation can end in one that is up to 0.1 eV per atom above the lowest, with another gap and another ranking of the magnetic orders.", "The moments on uranium are the spins alone, without the orbital moment, which opposes the spin and is usually as large or larger. The real moments on uranium, and their order, may be quite different, or they may vanish.", "r²SCAN+rVV10 can give a metal moments that are too large, or that the real one lacks, and can choose the wrong order."], "caution": "Some of these results are doubtful; see the notes after them.", "values": {"magnetic_order": "ferrimagnetic", "kind_of_order_is_decided_in_this_method": false, "net_moment_μB_per_formula_unit": 2.28, "magnetisation_T": 0.09, "site_moments_μB": {"Eu": [6.67, -6.67], "U": 2.16, "Br1": [0.0, -0.03], "Br2": [0.0, -0.03]}, "spin_polarisation_at_fermi_level_percent": 28, "with_spin_orbit": {"sizes_of_spin_moments_μB": {"Eu": 6.66, "U": 2.01}, "net_spin_moment_μB_per_formula_unit": 2.14}, "without_it_on_the_same_k_points": {"sizes_of_spin_moments_μB": {"Eu": 6.68, "U": 2.15}, "net_spin_moment_μB_per_formula_unit": 2.27}, "list_of_orders": [{"order": "spins opposed in half of the U–U pairs at 6.80 Å, none at 7.34 Å, half of the Eu–Eu pairs at 6.79 Å and half of the Eu–U pairs at 6.79 Å", "energy_meV_per_magnetic_atom": -12.1}, {"order": "spins opposed in none of the U–U pairs at 6.80 Å, half at 7.34 Å, all of the Eu–Eu pairs at 6.79 Å and half of the Eu–U pairs at 6.79 Å", "energy_meV_per_magnetic_atom": -7.6}, {"order": "spins opposed in half of the U–U pairs at 6.80 Å, half at 7.34 Å, half of the Eu–Eu pairs at 6.79 Å and none of the Eu–U pairs at 6.79 Å", "energy_meV_per_magnetic_atom": -7.6}, {"order": "spins opposed in all of the U–U pairs at 6.80 Å, half at 7.34 Å, none of the Eu–Eu pairs at 6.79 Å and half of the Eu–U pairs at 6.79 Å", "energy_meV_per_magnetic_atom": -7.6}, {"order": "parallel spins", "energy_meV_per_magnetic_atom": 0}, {"order": "Eu opposed to U (spins opposed in none of the U–U pairs at 6.80 Å, none at 7.34 Å, none of the Eu–Eu pairs at 6.79 Å and all of the Eu–U pairs at 6.79 Å)", "energy_meV_per_magnetic_atom": 5.7}]}, "structure": {"cell": {"a": 7.411, "b": 12.719, "c": 12.805, "beta": 101.21}, "sites": [["Eu", "4e", 0, 0.0828, 0.25], ["U", "4e", 0, 0.4167, 0.25], ["Br", "8f", 0.1054, 0.2576, 0.1212], ["Br", "8f", 0.1206, 0.4252, 0.626], ["Br", "8f", 0.1424, 0.0805, 0.6229]], "relaxed_in": "r²SCAN+rVV10", "starting_structure": "a guess, made by putting other elements into another crystal's structure, and relaxing or resizing it with learned potentials"}, "ground_state": {"method": "r²SCAN+rVV10", "program": "dft", "energy_above_hull_meV_per_atom": 11}, "notes_on_the_results": {"notes": ["By their coarse meshes of k-points, the list's energies can be several meV off.", "The magnetic order is undecided, since the runs disagree on how the lowest states rank. One of them has opposed spins and no net moment, and the values are for another. Eu spins are opposed in half of the Eu–Eu pairs at 6.74 Å and in none at 7.36 Å.", "This is the lowest state found from 27 collinear starts. The list's distances and energies, per Eu or U atom, are from rougher runs with fewer k-points, on the structure relaxed from parallel spins. The order that ends lowest has none of U–U at 6.80 Å, none at 7.34 Å, half of Eu–Eu at 6.79 Å and half of Eu–U at 6.79 Å opposed. With the two compared states relaxed and with the full k-points, this state lies 4.4 meV per Eu or U atom below parallel spins. The list leaves out further states, from −7.6 up.", "In its magnetic order, a distortion strains the crystal by up to 0.2% and shifts atoms by up to 0.04 Å, which is averaged out in the structure that is given. Before that averaging, Eu has 6 Br at 2.94 to 2.97 Å; U has 6 Br (3 at 2.81, 1 at 2.82 and 2 at 2.83 Å).", "It isn't a half-metal: the minority spin has a gap of 1.30 eV, but the bands that touch have opposite spins. r²SCAN puts europium's filled 4f states too high, which often closes a gap, and then makes its magnetic order and spin polarisation unreliable. In that functional the crystal's electrons nearly fill whole bands, so the real one may well be a semiconductor. r²SCAN puts the filled 5f levels of uranium too high and the empty ones too low, which can close a gap, and then makes its magnetic order and spin polarisation unreliable. Such salts are usually insulators, so the real crystal may well have a gap.", "Spin–orbit coupling takes the ground state's density of states at the Fermi level from 0.91 to 1.17 per eV per atom. So large a change may come from a sharp peak, and is then unreliable."]}}